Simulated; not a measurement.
{"formula": "FeVSe2", "space_group": "P2_1/c", "property": "one free layer's structure and bands, and the energy to peel it off the crystal", "method": {"name": "r²SCAN+rVV10, with HSE06 for the gap that is marked so", "program": "dft", "known_error": "Layers with moments or a Hubbard U are all but untested against measurement, and in our tests of r²SCAN+rVV10 on others its exfoliation energies lay within the wide scatter of measurements for three crystals and 35% under the one measurement for a fourth, the gaps of 11 monolayers were on average a fifth narrower than tunnelling spectra give on a substrate (which itself narrows them), and the ionisation energies of three dichalcogenides were within 0.15 eV of the usual values on a substrate, so that with the narrow gaps their affinities came out 0.4 to 0.6 eV too large, while wide-gap BN's ionisation energy was 1.5 eV too small. Those tests were all without HSE06."}, "notes": ["The layer's values leave out spin–orbit coupling.", "The free layer keeps the order of spins that it has within the crystal, though the crystal as a whole is antiferromagnetic, and no other was tried.", "The shortest contact between the crystal's layers is Se–Se.", "The layer was relaxed with about 14 Å of vacuum between its images, keeping its symmetry, and wasn't tested for distortions or unstable vibrations. Its cell is converged to about 0.3% by its stress, with any steps made between relaxations in fixed cells.", "The space group and the ground state are the bulk crystal's, as are the sizes of the errors in the later notes, though their warnings about the method hold for the layer too.", "The remaining notes are on the crystal's structure and ground state.", "r²SCAN's large moments can open a gap in a chalcogenide or pnictide of Fe, Co or Ni that is really a metal, as FeSe is, though a real gap may also be over twice as wide.", "r²SCAN+rVV10 can choose the wrong magnetic order, or give one to a crystal that really has none.", "r²SCAN puts the magnetic metals Cr, Fe and Co too low in energy beside many of their compounds, so this crystal's energy above the hull may be too high."], "caution": "Some of these results are doubtful; see the notes after them.", "structure": {"free_layer": {"layer_group_in_its_standard_setting": "p2_1/b11", "cell": {"a": 6.088, "b": 7.888, "gamma": 90.0}, "columns": ["element", "x", "y", "height_Å", "moment_within_its_sphere_μB"], "atoms": [["Fe", 0.1275, 0.4933, -0.869, 2.94], ["Fe", 0.3725, 0.9933, -0.869, 2.94], ["Fe", 0.6275, 0.0067, 0.869, 2.94], ["Fe", 0.8725, 0.5067, 0.869, 2.94], ["V", 0.5418, 0.6925, -0.172, -1.96], ["V", 0.9582, 0.1925, -0.172, -1.96], ["V", 0.0418, 0.8075, 0.172, -1.96], ["V", 0.4582, 0.3075, 0.172, -1.96], ["Se", 0.246, 0.2422, -2.013, 0.11], ["Se", 0.254, 0.7422, -2.013, 0.11], ["Se", 0.7333, 0.4506, -1.398, 0.11], ["Se", 0.7667, 0.9506, -1.398, 0.11], ["Se", 0.2333, 0.0494, 1.398, 0.11], ["Se", 0.2667, 0.5494, 1.398, 0.11], ["Se", 0.746, 0.2578, 2.013, 0.11], ["Se", 0.754, 0.7578, 2.013, 0.11]], "relaxed_in": "r²SCAN+rVV10"}, "bulk_crystal": {"cell": {"a": 7.512, "b": 6.078, "c": 7.897, "beta": 118.32}, "sites": [["Fe", "4e", 0.132, 0.1272, 0.0662], ["V", "4e", 0.026, 0.5421, 0.819], ["Se", "4e", 0.2106, 0.733, 0.1443], ["Se", "4e", 0.3051, 0.2457, 0.3954]], "relaxed_in": "r²SCAN+rVV10", "starting_structure": "a guess, made by putting other elements into a known structure and scaling its cell"}}, "values": {"exfoliation_energy_meV_per_Å2": 20.3, "exfoliation_energy_meV_per_atom": 61, "layer_band_gap_eV": 0.23, "layer_gap_is_direct": true, "layer_valence_top_at": "Γ", "layer_conduction_bottom_at": "Γ", "layer_band_gap_hse06_eV": 1.01, "layer_ionisation_energy_eV": 5.07, "layer_electron_affinity_eV": 4.84, "layer_magnetic_order": "ferrimagnetic", "layer_net_moment_μB_per_formula_unit": 1.0, "layer_thickness_between_outermost_nuclei_Å": 4.03, "layer_strain_when_freed_percent": {"least": -0.1, "greatest": 0.2}, "layer_spacing_in_the_crystal_Å": 6.61, "shortest_contact_between_layers_Å": 3.73}, "ground_state": {"method": "r²SCAN+rVV10", "program": "dft", "energy_above_hull_meV_per_atom": 81, "magnetic_order": "antiferromagnetic", "kind_of_order_is_decided_in_this_method": false}, "notes_on_the_results": {"notes": ["Where the edges lie is less sure than the gap, since other valleys may come close.", "In HSE06, by the DFT code, at the same positions and without spin–orbit coupling, the layer's gap is 1.01 eV. The crystal's gap in HSE06 is 1.00 eV.", "The remaining notes are on the crystal's structure and ground state.", "The magnetic order is undecided, since the lowest states are too close to rank with confidence."]}, "run_times": {"this_property": ["r²SCAN+rVV10 single point, 11 runs (spin-polarised): from 26 s (16 atoms, 20 k-points, cell with vacuum) to 3.2 min (32 atoms, 60 k-points) on 16 vCPUs (Intel Xeon), summing to 18 min.", "r²SCAN+rVV10 relaxation in a fixed cell, 4 runs (16 atoms, 20 k-points, spin-polarised, cell with vacuum): from 16 s (5 steps) to 34 s (4 steps) on 16 vCPUs, summing to 1.7 min.", "r²SCAN+rVV10 single point with band energies, 2 runs (16 atoms, 20 k-points, spin-polarised, cell with vacuum): 21 s (bands at 5 k-points) and 1.8 min (bands at 68 k-points) on 16 vCPUs (Intel Xeon).", "HSE06 single point with band energies, 2 runs (12 k-points, bands at 1 k-point, spin-polarised): 61 s (32 atoms) and 1.8 min (16 atoms, cell with vacuum) on 32 vCPUs (Intel Xeon).", "Together these used 7.3 vCPU-hours."]}}